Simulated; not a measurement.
{"formula": "YSb", "space_group": "Fm-3m", "property": "relaxed structure and ground state", "method": {"name": "vdW-DF3-opt2", "program": "VASP 6.6.1", "in_general": "The crystal is relaxed with density functional theory in VASP, a plane-wave PAW code, using vdW-DF3-opt2, a nonlocal van der Waals functional, with spin. DFT starts from a learned potential's guess (PET-MAD or PET-OMat) where that lies near the starting structure, and from the starting structure too where the guess goes far. A few collinear magnetic orders are tried wherever a moment survives, and the relaxation keeps the starting symmetry unless such an order lowers it. All this is at 0 K, for perfectly ordered crystals, without zero-point energy, spin–orbit coupling or a Hubbard U. VASP gives the energies, forces and stresses, and our own optimiser moves the atoms and the cell, with the stress corrected for the finite cutoff."}, "structure": {"cell": {"a": 6.157}, "sites": [["Y", "4a", 0, 0, 0], ["Sb", "4b", 0.5, 0.5, 0.5]], "relaxed_in": "vdW-DF3-opt2", "starting_structure": "a measured one from the Crystallography Open Database", "before_relaxation": {"space_group": "Fm-3m", "cell": {"a": 6.164}, "sites": [["Y", "4a", 0, 0, 0], ["Sb", "4b", 0.5, 0.5, 0.5]]}}, "values": {"volume_Å3_per_atom": 29.17, "density_g_per_cm3": 6.0, "formation_energy_eV_per_atom": -1.226, "band_gap_eV": 0.0, "magnetic_order": "none"}, "measured": ["Measured at an unlisted temperature: a = 6.164 Å (Schmidt and McMasters, Journal of the Less-Common Metals 21, 415, 1970; COD 1539216). The relaxed volume is 0.3% smaller."], "notes_on_the_results": {"notes": ["Relaxed YSb: space group Fm-3m, 2 atoms in the primitive cell, 29.17 Å³ per atom, 6.00 g/cm³", "Neighbours: Y has 6 Sb at 3.08 Å [octahedron]. Sb has 6 Y at 3.08 Å [octahedron].", "Formation energy: −1.226 eV per atom, from hcp Y (space group P6_3/mmc) and rhombohedral Sb (space group R-3m).", "Magnetism: no moments. No lower state came from starting with parallel spins.", "Band gap (vdW-DF3-opt2): none, so it is a metal. Its electrons could fill whole bands, but these overlap the next by at least 1.17 eV. The density of states at the Fermi level, averaged over about 0.1 eV, is 0.14 per eV per atom."]}, "run_times": {"this_calculation": ["VASP, vdW-DF3-opt2 single point, 3 runs (2 atoms, light settings): from 16 s (9×9×9 k-mesh) to 30 s (4×4×4 k-mesh, spin-polarised) on 16 vCPUs (AMD EPYC), summing to 72 s.", "The learned potential PET-OMat, finite-difference Hessian to precondition DFT's relaxation, 2 runs (2 atoms): 8 to 11 s each on 4 vCPUs (AMD EPYC).", "VASP, vdW-DF3-opt2 relaxation, 2 runs (2 atoms, 3 steps): 75 s (12×12×12 k-mesh) and 85 s (9×9×9 k-mesh) on 16 vCPUs (AMD EPYC).", "VASP, vdW-DF3-opt2 single point with band energies (2 atoms, 9×9×9 k-mesh, bands at 72 k-points): 36 s on 16 vCPUs (Intel Xeon).", "Together these used 73 vCPU-minutes."]}}